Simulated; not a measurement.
{"formula": "TiMn5Al4", "space_group": "P4/mmm", "property": "electric field gradients and quadrupole couplings", "method": {"name": "r²SCAN", "program": "dft", "known_error": "In our tests on 74 crystals, none a known magnet or with a U, 83 quadrupole couplings lay typically 10% from the measured ones, but small ones can be far off, and in four salts with nearly degenerate d orbitals Fe's Mössbauer splittings were mostly 1.6 to 3 times too large."}, "notes": ["The gradients are for atoms at rest. Vzz is the tensor's principal value of largest size. A coupling is the size of eQVzz/h, for the isotope's tabulated quadrupole moment Q (Stone, IAEA, INDC(NDS)-0833, 2021). A site's number counts its element's sites in the structure's order.", "The gradients are those of the magnetic state, whose order, uneven filling of the orbitals or slight distortion can give a site a gradient or an asymmetry that the structure's symmetry forbids. Where it makes a site's atoms differ, the largest is given. An NQR line leaves out the hyperfine field of that order, which would split it.", "The remaining notes are on the crystal's structure and ground state.", "r²SCAN can give a metal moments that are too large, or that the real one lacks, and can choose the wrong order.", "r²SCAN's large moments on Mn made several metals' volumes over 5% too large in our tests."], "caution": "Some of these results are doubtful; see the notes after them.", "structure": {"cell": {"a": 3.086, "c": 14.836}, "sites": [["Ti", "1a", 0, 0, 0], ["Mn", "1d", 0.5, 0.5, 0.5], ["Mn", "2h", 0.5, 0.5, 0.1007], ["Mn", "2h", 0.5, 0.5, 0.3015], ["Al", "2g", 0, 0, 0.1993], ["Al", "2g", 0, 0, 0.4007]], "relaxed_in": "r²SCAN", "starting_structure": "a calculated one from the Alexandria database"}, "values": {"sites": {"Ti": {"Vzz_1e21_V_per_m2": 1.84, "asymmetry": 0.0, "isotope": "49Ti", "quadrupole_coupling_size_MHz": 11.0, "highest_NQR_line_MHz": 2.36}, "Mn1": {"Vzz_1e21_V_per_m2": -1.76, "asymmetry": 0.0, "isotope": "55Mn", "quadrupole_coupling_size_MHz": 14.0, "highest_NQR_line_MHz": 4.2}, "Mn2": {"Vzz_1e21_V_per_m2": 0.02}, "Mn3": {"Vzz_1e21_V_per_m2": -1.77, "asymmetry": 0.0, "isotope": "55Mn", "quadrupole_coupling_size_MHz": 14.2, "highest_NQR_line_MHz": 4.25}, "Al1": {"Vzz_1e21_V_per_m2": -0.7, "asymmetry": 0.0, "Vzz_axis": "along c", "isotope": "27Al", "quadrupole_coupling_size_MHz": 2.5, "highest_NQR_line_MHz": 0.749}, "Al2": {"Vzz_1e21_V_per_m2": -0.1, "asymmetry": 0.0, "Vzz_axis": "along c (towards a neighbouring Al)", "isotope": "27Al", "quadrupole_coupling_size_MHz": 0.348, "highest_NQR_line_MHz": 0.104}}}, "ground_state": {"method": "r²SCAN", "program": "dft", "energy_above_hull_meV_per_atom": 53, "magnetic_order": "ferrimagnetic"}, "notes_on_the_results": {"notes": ["At Al2, a coarser mesh of k-points changes the gradient by 6%.", "By Löwdin's projections, Al1's p orbital along the axis of Vzz holds 0.94 electrons, and the two across it 0.86 each on average; Al2's p orbital along the axis of Vzz holds 0.85 electrons, and the two across it 0.86 each on average. These counts move charge from anions to cations, so they compare only between sites with like neighbours, and to about 0.03 electron. In our tests an imbalance of under 0.2 electron followed the gradient poorly.", "At Ti, Mn1, Mn2 and Mn3, a coarser mesh of k-points may change the gradient by up to a quarter, or by 0.04 × 10²¹ V/m² where it is small.", "At Mn2 the asymmetry comes out as 0.00, and 55Mn's coupling and highest NQR line as 0.146 and 0.044 MHz. Only Vzz is given as a value, and it shows only that the gradient is near zero, since in a metal so small a one may be mostly the k-mesh's noise."]}, "run_times": {"this_property": ["r²SCAN single point with electric field gradients, 2 runs (10 atoms, spin-polarised): 34 s (1,350 k-points) and 41 s (2,704 k-points) on 16 vCPUs (AMD EPYC).", "r²SCAN single point (10 atoms, 676 k-points, spin-polarised): 23 s on 16 vCPUs (AMD EPYC).", "Together these used 26 vCPU-minutes."]}}